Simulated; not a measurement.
{"formula": "La2Pd3AuSb4", "space_group": "P-4m2", "property": "relaxed structure and formation energy", "method": {"name": "r²SCAN", "program": "dft", "known_error": "On compounds other than oxides and halides in our tests, it missed measured formation enthalpies by 0.06 eV per atom and volumes by 1.6% on average. Its competing phases and elements may have used any of our builds. Put on one zero, their energies agreed within 0.13 meV per atom in nine of ten, but about one magnetic run in fifty ended in another state."}, "notes": ["A learned potential took the relaxation's first steps, and DFT finished it. No distortion of lower symmetry was looked for, except any that an order of spins or orbitals brings, so the crystal may be unstable against one.", "The values with spin–orbit coupling rest on a further run, with no atom moved. All the others leave it out.", "The hull is built from a list of measured and predicted phases of these elements, in the same method. Most of those were relaxed by a learned potential and then loosely by DFT, which in a few left the potential's cell as it was.", "In our tests the cohesive energies of 22 transition metals missed by 0.4 eV per atom on average, and a compound carries its elements' errors in proportion.", "The states at the Fermi level are averaged over about 0.1 eV.", "A label such as Pd1 counts that element's sites, in the structure's order.", "Our list of phases has no other structure of this formula, so none was compared."], "structure": {"cell": {"a": 4.714, "c": 10.535}, "sites": [["La", "2g", 0, 0.5, 0.2439], ["Pd", "1a", 0, 0, 0], ["Pd", "2g", 0, 0.5, 0.6204], ["Au", "1b", 0.5, 0.5, 0], ["Sb", "1c", 0.5, 0.5, 0.5], ["Sb", "1d", 0, 0, 0.5], ["Sb", "2g", 0, 0.5, 0.8672]], "relaxed_in": "r²SCAN", "before_relaxation": {"source": "a calculated one from the Alexandria database", "space_group": "P-4m2", "cell": {"a": 4.707, "c": 10.717}, "sites": [["La", "2g", 0, 0.5, 0.2437], ["Pd", "1a", 0, 0, 0], ["Pd", "2g", 0, 0.5, 0.6233], ["Au", "1b", 0.5, 0.5, 0], ["Sb", "1c", 0.5, 0.5, 0.5], ["Sb", "1d", 0, 0, 0.5], ["Sb", "2g", 0, 0.5, 0.8664]]}}, "values": {"formation_energy_eV_per_atom": -0.878, "energy_above_hull_meV_per_atom": 36, "cohesive_energy_eV_per_atom": 4.25, "band_gap_eV": 0.0, "states_at_fermi_level_per_eV_per_atom": 0.32, "unenhanced_sommerfeld_coefficient_mJ_per_K2_per_mol_of_atoms": 0.76, "density_g_per_cm3": 9.08, "volume_Å3_per_atom": 23.42, "magnetic_order": "none", "formation_energy_with_spin_orbit_eV_per_atom": -0.876, "band_gap_with_spin_orbit_eV": 0.0, "states_at_fermi_level_with_spin_orbit_per_eV_per_atom": 0.33, "dimensions_of_bonding": 3, "is_polar": false, "nearest_neighbours_Å": {"Pd–Sb": 2.6, "Au–Sb": 2.74, "La–Pd": 3.49}, "neighbours": {"La": "6 Pd (2 at 3.49 and 4 at 3.63 Å), 2 Au at 3.49 Å and 8 Sb (4 at 3.53 and 4 at 3.58 Å) [1 more Sb at 3.97 Å]", "Pd1": "4 Sb at 2.74 Å, 4 Au at 3.33 Å and 4 La at 3.49 Å", "Pd2": "5 Sb (1 at 2.60 and 4 at 2.68 Å) and 4 La at 3.63 Å", "Au": "4 Sb at 2.74 Å, 4 Pd at 3.33 Å and 4 La at 3.49 Å", "Sb1 and Sb2": "4 Pd at 2.68 Å, 4 Sb at 3.33 Å and 4 La at 3.58 Å", "Sb3": "3 Pd (1 at 2.60 and 2 at 2.74 Å), 2 Au at 2.74 Å and 4 La at 3.53 Å [1 more La at 3.97 Å]"}, "lowest_mixture_of_other_formulas": [{"formula": "La3Au3Sb4", "space_group": "I-43d", "share_of_atoms": 0.333, "formation_energy_eV_per_atom": -1.086, "structure_is_from": "the Materials Project"}, {"formula": "LaPd2Sb2", "space_group": "P4/nmm", "share_of_atoms": 0.333, "formation_energy_eV_per_atom": -0.955, "structure_is_from": "the Materials Project"}, {"formula": "LaPd3Sb2", "space_group": "C2/m", "share_of_atoms": 0.2, "formation_energy_eV_per_atom": -0.881, "structure_is_from": "Alexandria"}, {"formula": "PdSb", "space_group": "P6_3/mmc", "share_of_atoms": 0.133, "formation_energy_eV_per_atom": -0.429, "structure_is_from": "the Materials Project"}], "energy_above_that_mixture_meV_per_atom": 36}, "notes_on_the_results": {"notes": ["The formation energy is relative to double hcp La, fcc Pd (ferromagnetic in r²SCAN, unlike the real metal; the moments lower that metal by about 10 meV per Pd atom), fcc Au and rhombohedral Sb.", "No lower state came from starting with parallel spins."]}, "run_times": {"relaxation_and_ground_state": ["The learned potential PET-MAD, first guess at the structure, which DFT may not use (10 atoms): 15 s on 4 vCPUs (AMD EPYC).", "r²SCAN single point, 5 runs (10 atoms): from 12 s (144 k-points, light settings) to 28 s (384 k-points) on 4 vCPUs (Intel Xeon), summing to 1.7 min.", "r²SCAN relaxation (10 atoms, 192 k-points, 6 steps): 16 s on 16 vCPUs (AMD EPYC).", "r²SCAN single point with band energies (10 atoms, 196 k-points, bands at 121 k-points): 17 s on 16 vCPUs (AMD EPYC).", "r²SCAN single point with density of states (10 atoms, 72 k-points, 576-point k-mesh for the density of states): 23 s on 4 vCPUs (Intel Xeon).", "r²SCAN+SOC single point with density of states (10 atoms, 72 k-points, 576-point k-mesh for the density of states): 29 s on 16 vCPUs (AMD EPYC).", "Together these used 26 vCPU-minutes."]}}